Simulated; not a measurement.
{"conductor": "Cu (fcc)", "boundary": "Σ99 (771)[1-10] symmetric tilt boundary", "disorientation_deg": 11.5, "series": ["The resistance of grain boundaries in Cu (fcc): symmetric tilt about [1-10]", "The resistance of the Σ99 (771)[1-10] symmetric tilt boundary in cubic conductors"], "method": "Landauer transmission at zero bias between two semi-infinite perfect crystals, from plane-wave PAW DFT in our DFT code, in r²SCAN, PBEsol and LAK (the meta-GGA of Lebeda, Aschebrock and Kümmel), all on one structure. The junction's potential comes from a slab of 157 atoms, with about 15 Å or more of each crystal, k-points that span 38 Å or more, a Gaussian smearing of 0.1 eV and no search for lower electronic states. Each crystal's potential comes from a bulk run of its own. The plane waves fade out smoothly around 450 eV in r²SCAN, 360 eV in PBEsol and 570 eV in LAK. The conductance per area, G, is averaged over the electrons' energies at 300 K, with the atoms at rest, and is summed over 1,438 inequivalent k-points in r²SCAN, which the program refined. With G₁ and G₂ the perfect crystals' ballistic conductances, the specific resistance is 1/G − (1/G₁ + 1/G₂)/2, a formula that takes the arriving electrons' directions to be randomised. 1 fΩ m² is 10⁻¹⁵ Ω m². In r²SCAN, PBEsol and LAK we left out the program's second self-consistent run, at 300 K and on refined k-points.", "structure_found_by": "The clean boundary is flat, ordered and at 0 K. 1,437 trials on interatomic potentials, ranked by the learned potential PET-MAD, proposed its forms. r²SCAN relaxed the best in a periodic bicrystal, whose boundaries are about 20 Å apart, and this is the lowest that ended soundly, or the simplest that ties with it. It was then set between two perfect crystals at r²SCAN's lattice, which were held at the offset of that bicrystal's grains, and r²SCAN relaxed the 26 Å between them again, in a slab with about 7 Å or more of each.", "tests": "On 15 ordered grain boundaries in 11 conductors, 25 Å of each crystal in the slab changed the resistance by at most 0.5%. Relaxing a region about 10 Å thicker around each of those boundaries changed its resistance by at most 2%. As a second code, SIESTA with TBtrans repeated 200 of our smaller ordered boundaries in PBEsol, on the same structures and by the same formula. Of those, 95 had a guest, and 183 were drawn at random. It gave no result on 2 more. Our DFT code's whole resistance differed from SIESTA's by a median 1.3%, and by at most 20%.", "lab_check": "This method missed its lab check. As a share of what measured polycrystals show for each boundary crossed, which is itself uncertain by up to twofold, the median resistance of clean coincidence boundaries was about 90% in Al, 20% in Cu and 20% in Ni. Against less certain measurements it was about 50% in Au and 80% in Mo. Aluminium's coherent twin resisted 9 times as much as in its one measurement, in each of two programs. Earlier studies by this method missed too, as real boundaries in bulk metals resisted more than the calculated ones.", "results": {"r²SCAN": {"specific_resistance_fOhm_m2": 0.082, "conductance_per_fOhm_m2": 1.067, "perfect_crystal's_ballistic_conductance_per_fOhm_m2": 1.17, "percent_of_channels_reflected": 8.75, "program's_estimate_of_the_k_sum's_error_in_the_conductance_percent": 0.1}, "PBEsol": {"specific_resistance_fOhm_m2": 0.081, "conductance_per_fOhm_m2": 1.069, "perfect_crystal's_ballistic_conductance_per_fOhm_m2": 1.17, "percent_of_channels_reflected": 8.66, "program's_estimate_of_the_k_sum's_error_in_the_conductance_percent": 0.1}, "LAK": {"specific_resistance_fOhm_m2": 0.0829, "conductance_per_fOhm_m2": 1.064, "perfect_crystal's_ballistic_conductance_per_fOhm_m2": 1.17, "percent_of_channels_reflected": 8.82, "program's_estimate_of_the_k_sum's_error_in_the_conductance_percent": 0.1}}, "range_across_methods_as_percent_of_their_mean": 2.4, "resistivity_that_one_such_boundary_across_a_line_every_10_nm_would_add_uOhm_cm": {"r²SCAN": 0.82, "PBEsol": 0.81, "LAK": 0.829}, "the_boundary": {"about": "In r²SCAN, for the clean boundary in the periodic bicrystal. A bond joins atoms within 3.05 Å. An atom is disturbed if its neighbours lie, as a root mean square, over a tenth of the shortest bond from their places in either grain.", "lattice_constants_A": [3.576, 3.576, 3.576], "energy_J_m2": 0.696, "excess_volume_A3_per_A2": 0.25, "repeat's_area_A2": 31.8, "the_boundary's_plane_is": "a mirror", "disturbed_atoms_per_nm2": 15.7, "net_bonds_missing_per_nm2": 9.4, "shortest_distances_A": {"bicrystal": {"Cu–Cu": 2.29}, "bulk": {"Cu–Cu": 2.53}}}, "its_electrons": {"method": "r²SCAN", "percent_reflected_at_0.15_eV_below_the_Fermi_level_at_it_and_0.15_eV_above": [8.9, 8.7, 8.7], "least_and_most_Bader_charge_e": {"between_the_crystals": {"Cu": [-0.03, 0.02]}, "in_the_lower_crystal": {"Cu": 0.0}}}, "structure": {"repeat_in_the_plane_A": [[2.5284, 0.0, 0.0], [-1.2642, 12.5785, 0.0]], "lower_crystal": {"fills_the_heights_below_A": 7.132, "vectors_A": [[-2.5284, 0.0, 0.0], [-1.2642, -12.5785, 0.0], [0.0, -3.5575, 0.3594]], "atoms_A": [["Cu", 0.0, 0.0, 10.187]]}, "atoms_between_A": [["Cu", 0.0, 3.304, 7.31], ["Cu", 1.264, 12.324, 7.671], ["Cu", 1.264, 8.768, 8.034], ["Cu", 1.264, 5.21, 8.393], ["Cu", 1.264, 1.653, 8.751], ["Cu", 0.0, 10.673, 9.113], ["Cu", 0.0, 7.113, 9.468], ["Cu", 0.0, 3.557, 9.826], ["Cu", 0.0, 0.003, 10.186], ["Cu", 1.264, 9.019, 10.551], ["Cu", 1.264, 5.457, 10.913], ["Cu", 1.264, 1.91, 11.266], ["Cu", 0.0, 10.935, 11.627], ["Cu", 0.0, 7.356, 11.985], ["Cu", 0.0, 3.806, 12.349], ["Cu", 0.0, 0.273, 12.705], ["Cu", 1.264, 9.276, 13.056], ["Cu", 1.264, 5.686, 13.442], ["Cu", 1.264, 2.173, 13.795], ["Cu", 0.0, 11.217, 14.136], ["Cu", 0.0, 7.584, 14.48], ["Cu", 0.0, 4.038, 14.898], ["Cu", 0.0, 0.568, 15.237], ["Cu", 1.264, 9.54, 15.524], ["Cu", 1.264, 5.884, 15.993], ["Cu", 1.264, 2.442, 16.371], ["Cu", 0.0, 11.522, 16.632], ["Cu", 0.0, 7.803, 16.909], ["Cu", 0.0, 4.263, 17.515], ["Cu", 0.0, 0.872, 17.826], ["Cu", 1.264, 9.811, 17.938], ["Cu", 1.264, 6.072, 18.616], ["Cu", 1.264, 2.76, 19.081], ["Cu", 0.0, 11.714, 19.122], ["Cu", 0.0, 8.083, 19.23], ["Cu", 0.0, 4.633, 20.373], ["Cu", 0.0, 0.969, 20.373], ["Cu", 1.264, 9.937, 20.373], ["Cu", 0.0, 8.083, 21.516], ["Cu", 0.0, 11.714, 21.625], ["Cu", 1.264, 2.76, 21.666], ["Cu", 1.264, 6.072, 22.13], ["Cu", 1.264, 9.811, 22.809], ["Cu", 0.0, 0.872, 22.921], ["Cu", 0.0, 4.263, 23.232], ["Cu", 0.0, 7.803, 23.837], ["Cu", 0.0, 11.522, 24.114], ["Cu", 1.264, 2.442, 24.375], ["Cu", 1.264, 5.884, 24.753], ["Cu", 1.264, 9.54, 25.223], ["Cu", 0.0, 0.568, 25.509], ["Cu", 0.0, 4.038, 25.849], ["Cu", 0.0, 7.584, 26.266], ["Cu", 0.0, 11.217, 26.611], ["Cu", 1.264, 2.173, 26.952], ["Cu", 1.264, 5.686, 27.305], ["Cu", 1.264, 9.276, 27.69], ["Cu", 0.0, 0.273, 28.041], ["Cu", 0.0, 3.806, 28.398], ["Cu", 0.0, 7.356, 28.761], ["Cu", 0.0, 10.935, 29.12], ["Cu", 1.264, 1.91, 29.481], ["Cu", 1.264, 5.457, 29.834], ["Cu", 1.264, 9.019, 30.195], ["Cu", 0.0, 0.003, 30.561], ["Cu", 0.0, 3.557, 30.921], ["Cu", 0.0, 7.113, 31.278], ["Cu", 0.0, 10.673, 31.634], ["Cu", 1.264, 1.653, 31.996], ["Cu", 1.264, 5.21, 32.354], ["Cu", 1.264, 8.768, 32.712], ["Cu", 1.264, 12.324, 33.075], ["Cu", 0.0, 3.304, 33.437]], "upper_crystal": {"fills_the_heights_above_A": 33.614, "vectors_A": [[2.5284, 0.0, 0.0], [1.2642, 12.5785, 0.0], [0.0, 3.5575, 0.3594]], "atoms_A": [["Cu", 0.0, 0.0, 30.56]]}}, "run_times": ["r²SCAN relaxation between two leads, in our DFT code (111 atoms): 301 s on 32 vCPUs (Intel Xeon).", "r²SCAN transmission in our DFT code (157 atoms): 135 s on one H100.", "PBEsol transmission in our DFT code (157 atoms): 186 s on one H100.", "LAK transmission in our DFT code (157 atoms): 168 s on one H100."]}